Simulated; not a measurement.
{"formula": "Ce2Ta2O7Cl2", "space_group": "C2/m", "property": "band gap and magnetic moments under pressure", "method": {"name": "r²SCAN+U (U = 1 eV on Ce), from cells of slightly less and more volume with the shape and atoms relaxed, at 0 K", "program": "dft", "known_error": "In our tests of r²SCAN on nine mostly stiff crystals without moments, the gap's dE/d ln V was on average 1.0 eV from the measured one and its dE/dP 7 meV per GPa, though a soft crystal's error per GPa can be many times that, and those tests say nothing of a magnet's slopes."}, "notes": ["The slopes leave out spin–orbit coupling, which can change them.", "The remaining notes are on the crystal's structure and ground state.", "In our tests on UO₂, CeO₂ and CeF₃, the gap in r²SCAN+U was about 1 to 3 eV too narrow (against the measured gaps in Chen and Kaltsoyannis, J. Phys. Chem. C 126, 11426, 2022; Lukens et al., Chemical Science, 2023; and Itoh et al., Journal of Luminescence, 2009).", "r²SCAN+U can choose the wrong magnetic order, or give one to a crystal that really has none."], "caution": "Some of these results are doubtful; see the notes after them.", "structure": {"cell": {"a": 15.508, "b": 3.947, "c": 6.921, "beta": 113.51}, "sites": [["Ce", "4i", 0.3085, 0, 0.3375], ["Ta", "4i", 0.034, 0, 0.2975], ["O", "2a", 0, 0, 0], ["O", "4i", 0.0798, 0, 0.6513], ["O", "4i", 0.1733, 0, 0.4286], ["O", "4i", 0.4561, 0, 0.6678], ["Cl", "4i", 0.3224, 0, 0.933]], "relaxed_in": "r²SCAN+U (U = 1 eV on Ce)", "starting_structure": "a calculated one, made by putting other elements into a structure from the Materials Project or the Crystallography Open Database and relaxing it with the learned potential PET-OMat"}, "values": {"gap_slope_with_pressure_meV_per_GPa": null, "gap_slope_with_log_volume_eV": null, "least_direct_gap_slope_with_log_volume_eV": 2.3, "log_moment_slope_with_log_volume": 0.11, "hydrostatic_bulk_modulus_GPa": 128}, "ground_state": {"method": "r²SCAN+U", "program": "dft", "energy_above_hull_meV_per_atom": 0, "band_gap_eV": 1.15, "band_gap_with_spin_orbit_eV": 1.07, "magnetic_order": "antiferromagnetic", "kind_of_order_is_decided_in_this_method": false}, "notes_on_the_results": {"notes": ["With 2% less and more volume (steps of 0.02 in ln V), and the shape and atoms relaxed, in the same magnetic order, the pressure changes by +2.70 and −2.42 GPa, which is a bulk modulus of 128 GPa. Each 1% of volume changes a by 0.54%, b by 0.21% and c by 0.15%, and the angles too.", "The r²SCAN+U gap changes by −64 meV when squeezed and by +49 meV when stretched. Those make no single slope. The squeezed side alone gives a dE/d ln V of 3.19 eV and the stretched side 2.43, and neither counts as a result.", "The least direct gap changes by −43 meV when squeezed and by +49 meV when stretched, so its dE/d ln V is 2.30 eV and its dE/dP is −18.0 meV per GPa.", "The integral of the spin density's size, which is 0.16 μB per atom, changes by −0.24% when squeezed and by +0.19% when stretched, so d ln m/d ln V is 0.11.", "The remaining notes are on the crystal's structure and ground state.", "The magnetic order is undecided, since the lowest states are too close to rank with confidence."]}, "run_times": {"this_property": ["r²SCAN+U relaxation in a fixed cell, 9 runs (26 atoms, 5×5×5 k-mesh, spin-polarised): from 3.4 min (4 steps) to 31 min (7 steps) on 16 vCPUs (Intel Xeon), summing to 1.8 h.", "r²SCAN+U single point with band energies, 3 runs (26 atoms, 5×5×5 k-mesh, spin-polarised): from 85 s to 7.1 min (both of those: bands at 37 k-points) on 16 vCPUs (Intel Xeon), summing to 11 min.", "Together these used 31 vCPU-hours."]}}